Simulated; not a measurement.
{"formula": "Zn5TeSe4", "space_group": "R3m", "property": "refractive index and optical absorption", "method": {"name": "r²SCAN with spin–orbit coupling, by independent particles, with the shift that would give HSE06's gap without the coupling, and without excitons, local fields or phonons", "program": "dft", "known_error": "In our tests it missed 15 measured gaps of compounds of Tl, Pb or Bi by 0.4 eV on average, mostly too low, and eight refractive indices were 4% too high."}, "notes": ["Each transition is smeared by 0.1 eV, which limits how well an onset is placed.", "The onsets share the error of HSE06's gap. In our tests on 150 semiconductors to which it gave 1 to 4 eV, HSE06 missed the measured gap by 0.3 eV on average, and was up to about 1 eV too narrow in ionic ones.", "The remaining notes are on the crystal's structure and ground state.", "With spin–orbit coupling a gap in r²SCAN is usually too narrow, so it needn't be nearer the real one than the gap without."], "caution": "Some of these results are doubtful; see the notes after them.", "structure": {"cell": {"a": 4.072, "c": 49.845}, "sites": [["Zn", "3a", 0, 0, 0], ["Zn", "3a", 0, 0, 0.1946], ["Zn", "3a", 0, 0, 0.398], ["Zn", "3a", 0, 0, 0.593], ["Zn", "3a", 0, 0, 0.7963], ["Te", "3a", 0, 0, 0.6459], ["Se", "3a", 0, 0, 0.049], ["Se", "3a", 0, 0, 0.2439], ["Se", "3a", 0, 0, 0.4473], ["Se", "3a", 0, 0, 0.8456]], "relaxed_in": "r²SCAN", "starting_structure": "a calculated one from the Alexandria database"}, "values": {"refractive_index_at_long_wavelengths": 2.54, "electronic_permittivity": 6.47, "refractive_index_at_589_nm": 2.73, "refractive_index_at_589_nm_by_polarisation": {"across c": 2.72, "along c": 2.77}, "birefringence_at_long_wavelengths": 0.005, "birefringence_at_589_nm": 0.05, "abbe_number": null, "onset_of_direct_absorption_at_1_per_μm_eV": 2.22, "onset_above_band_gap_eV": 1.04, "onset_of_direct_absorption_at_10_per_μm_eV": 3.47, "direct_absorption_at_589_nm_per_μm": 0.72, "efficiency_of_an_ideal_solar_cell_0.5_μm_thick_by_direct_absorption_percent": 15.7}, "ground_state": {"method": "r²SCAN", "program": "dft", "energy_above_hull_meV_per_atom": 20, "magnetic_order": "none"}, "notes_on_the_results": {"notes": ["Every transition is moved up by 0.47 eV, which without the coupling would make the least direct gap 1.45 eV, as in HSE06. The coupling narrows r²SCAN's least direct gap by 0.27 eV, to 0.72 eV, which the shift makes 1.19 eV. It narrows r²SCAN's band gap by 0.27 eV, and the same change turns the 1.45 eV in HSE06 into 1.19 eV.", "Direct absorption that is under 1 per μm, but can still matter in a thick piece, begins at the least direct gap of 1.19 eV.", "Some polarisation reaches 1 per μm at 2.17 eV, and at 2.27 eV all of them do, a spread of 0.10 eV. By axis, it is first reached at 2.27 eV across c and 2.17 eV along c.", "Up to 8 eV, the mean ε₂, smoothed, has a peak of 17 at 6.1 eV.", "Light of 589 nm lies above the direct gap, so the index there is the real part of a complex one, which we haven't tested and which can change fast with the wavelength. The mean index rises by 0.1545 from 656 to 486 nm, for an Abbe number of 11.2, which doesn't count, since the crystal absorbs at or near those wavelengths.", "Sunlight (AM1.5G) offers 40.7 mA/cm² above the band gap of 1.19 eV, of which a film 500 nm thick on a mirror, with no reflection at its front, absorbs 19.6. With only the radiative loss of a perfect absorber with that gap, a film's efficiency would be 15.7%.", "Without the coupling, by the same functional and shift, absorption would reach 1 per μm at 2.24 eV, which is 0.79 eV above its band gap of 1.45 eV; the spread between polarisations would be 0.22 eV; at 589 nm the absorption would be 0.52 per μm and the index 2.74; a film's efficiency would be 17.3%.", "The remaining notes are on the crystal's structure and ground state.", "Without spin–orbit coupling, a narrow gap in r²SCAN of a compound of Sb, Te, Hg or Tl can be too wide as well as too narrow."]}, "run_times": {"this_property": ["r²SCAN single point (10 atoms, 49 k-points): 6 s on 4 vCPUs (AMD EPYC).", "HSE06 single point with band energies (10 atoms, 100 k-points, bands at 1 k-point): 59 s on 16 vCPUs (AMD EPYC).", "r²SCAN+SOC single point with band energies (10 atoms, 100 k-points, with a search for the band edges over many further k-points): 30 s on 16 vCPUs (AMD EPYC).", "r²SCAN+SOC single point with independent-particle optics (10 atoms, 169 k-points, 4,563-point k-mesh for the optics, 90 empty bands): 54 min on 16 vCPUs (AMD EPYC).", "r²SCAN single point with independent-particle optics (10 atoms, 169 k-points, 4,563-point k-mesh for the optics, 45 empty bands): 3.6 min on 16 vCPUs (AMD EPYC).", "r²SCAN single point with independent-particle optics (10 atoms, 169 k-points, 45 empty bands): 3.4 min on 4 vCPUs (AMD EPYC).", "Together these used 16 vCPU-hours."]}}